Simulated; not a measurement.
{"property": "formation energy and charge levels of a defect in a 2D semiconductor or insulator", "host": "monolayer GaTe (GaSe type)", "formula": "GaTe", "defect": "C on a site of Te", "symbol": "C_Te", "series": ["Atoms on a site of Te, in monolayer GaTe, with what is put in changing", "Monolayers with C on the site of an anion, with the host changing"], "method": "Plane-wave PAW DFT in our DFT code, on a free-standing monolayer that repeats only in its plane, with no symmetry and no vibrations. r²SCAN+rVV10 made 91 rough relaxations in a cell of 36 sites at one k-point, from different sites, remade bonds, random moves and net spins, and from the lowest neutral shapes among 120 relaxations in the learned potential PET-MAD and in another. r²SCAN+rVV10 relaxed the lowest few at each charge in the main cell of 144 sites at Γ, and HSE06, which has no dispersion here, relaxed the lowest few of those, and each charge's shape at the next. r²SCAN+rVV10 also tried HSE06's lowest. rev-vdW-DF2 relaxed only r²SCAN+rVV10's lowest, or failing that HSE06's. Each of these three functionals has its own lattice, which is held. Forces were brought under 0.025 eV/Å. The charges from −2 to +2 were tried. The screened hybrid is a single point on HSE06's structure. It is r²SCAN with a share of exact exchange that follows the sheet's calculated screening, from 11% at short range to 100% at long range. Spin–orbit coupling is only in the values that name it, which are single points with any moment along the normal. Each listed charge's lowest state in the main cell was tested by our DFT code's search for lower electronic states. A charged cell is corrected to a lone defect by our own form of the dielectric-slab correction (after Komsa and others, Phys. Rev. X 4, 031044), with r²SCAN+rVV10's static polarisabilities and the far atoms' potentials.", "lab_check_and_known_error": "This kind missed its lab check for levels, sites and ionisation energies, and passed it for the type of doping. The levels were measured by tunnelling in Mo and W dichalcogenides on substrates, while these sheets are free, and are themselves uncertain by 0.1 to 0.35 eV. With spin–orbit shifts added, HSE06's one-electron levels missed 21 measured depths by 0.30 eV on average (14% of the gap, against a mark of 10%), mostly by being shallower, and ordered 87% of clearly different pairs rightly. Its charge transition levels missed 12 by 0.29 eV (15%), the screened hybrid's by 0.27 (14%), and both ordered only 55% rightly. HSE06 had the measured type of doping in 24 of 26 cases, and the site, shape or spin in 10 of 14, some of them measured on thicker crystals, and two hosts' ionisation energies missed by 3% on average. Before doubtful measurements were set aside those were 25 of 29, 10 of 15 and, for three hosts, 6%. No formation energy was checked against a measurement. In r²SCAN+rVV10, and mostly in Mo and W dichalcogenides, a cell about twice as large moved formation energies and levels by 0.02 eV on average (under 1% of the mean energy or gap), though a shallow carrier's can move by 0.2. In that functional VASP repeated 49 formation energies to 0.02 eV on average (0.7% of their mean size), and 99 levels to under 0.01 eV (0.3% of the gap). In 59 cases from across this kind, a search with three times the starts found an HSE06 state that was over 0.1 eV lower (4% of a typical gap) at 10 of 195 charges, by up to 0.85 eV, though at none in a Mo or W dichalcogenide.", "definitions": "A defect counts as named while its guests stay near their sites and no other atom leaves its own by most of a bond. Other defects of the same atoms, such as swaps, weren't searched in full. Charge transition levels are thermodynamic, between the lowest shapes and spins found at each charge, and include the weakly screened energy of charging a sheet in vacuum. Of the band gaps, only the screened hybrid's and G₀W₀'s have that energy too, so a level just beyond another method's edge (a negative depth) can be inside a free sheet's gap. The screened hybrid's depths can be a few tenths of an eV too large, as its gap is mostly wider than G₀W₀'s and lacks spin–orbit coupling. A substrate or a dielectric would narrow the gap, and make donors and acceptors shallower. A carrier spreads over the cell if its mean weight on the outer half of the atoms is over 60% of that on all. A charge that is only such a carrier isn't counted, and a method that doesn't hold a charge has no value for its levels. A defect that is positive at mid-gap acts as a donor, and one that is negative as an acceptor, while a neutral one may still be a deep trap. There two charges are given where a level lies within 0.1 eV, and a neutral defect's spread carrier counts as given up. The screening length is 2π times the in-plane polarisability. One-electron levels are Kohn–Sham eigenvalues above that method's valence band, aligned by the far atoms with no charge correction. They're among the ten bands on either side of the last filled one, less those that spread over the cell. Without spin or spin–orbit coupling each holds two electrons. HSE06's solid reservoirs have r²SCAN+rVV10's cells, which are scaled to its own minimum unless they hold layers, chains or molecules. In a limit that is rich in one of the host's elements, the monolayer sets the other's, and no further compound is considered. A method in which the monolayer is unstable against its elements has no such limits. Heights count from the bent sheet, and nearest atoms are in Å from the defect's middle, with z along the normal. Moments are Hirshfeld's. A small v is a vacancy.", "notes": ["C_Te(+1) is counted, in r²SCAN+rVV10 and the runs that start from it, with another shape. There: One C lies 0.86 Å inwards from a site of Te, with 3 Ga at 1.96 Å. Around a taken site of Te, Ga–Ga has closed from 4.06 to 3.33 Å, Ga–Ga has closed from 4.06 to 3.34 Å and Ga–Ga has closed from 4.06 to 3.35 Å.", "C_Te(0) is counted, in r²SCAN+rVV10 and the runs that start from it, with another shape. There: One C lies 0.85 Å inwards from a site of Te, with 3 Ga at 1.96 Å. Around a taken site of Te, Ga–Ga has closed from 4.06 to 3.34 Å (×3).", "In HSE06 the level to the charge +2 lies well inside the valence band, and isn't listed.", "In the screened hybrid the charge +1 is stable over less than 0.15 eV, which is within the method's error."], "host_values": {"lattice_constants_Å": {"HSE06": [4.091], "r²SCAN+rVV10": [4.064], "rev-vdW-DF2": [4.107]}, "bonds_in_HSE06_Å": {"Ga–Ga": [2.45], "Ga–Te": [2.67]}, "band_gap_eV": {"HSE06": 2.17, "screened hybrid": 2.83, "r²SCAN+rVV10": 1.85, "rev-vdW-DF2": 1.45, "r²SCAN+rVV10 with spin–orbit coupling": 1.71, "G₀W₀ from r²SCAN, on HSE06's structure": 2.87}, "valence_band_from_the_vacuum_eV": {"HSE06": -5.73, "screened hybrid": -6.09, "r²SCAN+rVV10": -5.54, "rev-vdW-DF2": -5.5, "r²SCAN+rVV10 with spin–orbit coupling": -5.41}, "static_screening_length_in_r²SCAN+rVV10_Å": 44.5, "carriers_trapped_by_the_perfect_sheet": {"about": "In the same cells and methods, the sheet with no defect was searched for a pair of holes or of electrons that traps itself, from joined atoms and broken bonds, and in HSE06 for a single carrier, from a few distortions. A positive depth means that they are lower trapped than in the band, and a negative one that the state is metastable. No barrier to trapping was calculated, and none of this was checked against a measurement.", "states": [{"carriers": "a hole", "structure_in_HSE06": "No bond is made or broken. The largest moment is 0.07 μB, on Te.", "transition": "(+1/0)", "above_the_valence_band_eV": {"HSE06": -0.29, "screened hybrid": 0.07}}]}, "formation_energy_eV_per_formula_unit": {"HSE06": -0.93, "r²SCAN+rVV10": -0.72, "rev-vdW-DF2": -0.58}}, "formation_energy_when_neutral_eV": {"caution": "Some of these results are doubtful; see the notes after them.", "from graphite and solid Te (P3_121)": {"HSE06": 4.21, "r²SCAN+rVV10": 3.94, "rev-vdW-DF2": 3.74}, "on the two limits": "They are lower bounds, since a guest's own compounds with the host's elements may form first, which can raise them by several eV.", "Ga-rich, with C from graphite": {"HSE06": 3.28, "r²SCAN+rVV10": 3.22, "rev-vdW-DF2": 3.16}, "Te-rich, with C from graphite": {"HSE06": 4.21, "r²SCAN+rVV10": 3.94, "rev-vdW-DF2": 3.74}, "notes_on_the_results": {"caution": ["At the charge 0, r²SCAN+rVV10 has another shape or spin than HSE06, and rev-vdW-DF2 starts from that."]}}, "charge_with_the_Fermi_level_at_mid_gap": {"HSE06": "0 or -1", "screened hybrid": "-1", "r²SCAN+rVV10": "0 or -1", "rev-vdW-DF2": "0"}, "charges_stable_within_the_gap": {"HSE06": [0, -1], "screened hybrid": [1, 0, -1]}, "charge_transition_levels": [{"transition": "(+1/0)", "caution": "Some of these results are doubtful; see the notes after them.", "from_the_vacuum_eV": {"HSE06": -5.87, "screened hybrid": -5.89, "r²SCAN+rVV10": -5.79, "rev-vdW-DF2": -5.76}, "above_the_valence_band_eV": {"HSE06": -0.14, "screened hybrid": 0.2, "r²SCAN+rVV10": -0.26, "rev-vdW-DF2": -0.26}, "below_the_conduction_band_eV": {"HSE06": 2.32, "screened hybrid": 2.63, "r²SCAN+rVV10": 2.1, "rev-vdW-DF2": 1.72}, "notes_on_the_results": {"caution": ["In HSE06 and the screened hybrid the perfect sheet's own level for trapped holes is deeper than this one or within 0.2 eV of it, so in this step the defect holds them little better, if at all. At the charge +1, r²SCAN+rVV10 has another shape or spin than HSE06, and rev-vdW-DF2 starts from that. At the charge 0, r²SCAN+rVV10 has another shape or spin than HSE06, and rev-vdW-DF2 starts from that."]}}, {"transition": "(0/-1)", "caution": "Some of these results are doubtful; see the notes after them.", "from_the_vacuum_eV": {"HSE06": -4.65, "screened hybrid": -4.86, "r²SCAN+rVV10": -4.69, "rev-vdW-DF2": -4.6, "r²SCAN+rVV10 with spin–orbit coupling": -4.66}, "above_the_valence_band_eV": {"HSE06": 1.08, "screened hybrid": 1.23, "r²SCAN+rVV10": 0.85, "rev-vdW-DF2": 0.89, "r²SCAN+rVV10 with spin–orbit coupling": 0.74}, "below_the_conduction_band_eV": {"HSE06": 1.09, "screened hybrid": 1.61, "r²SCAN+rVV10": 1.0, "rev-vdW-DF2": 0.56, "r²SCAN+rVV10 with spin–orbit coupling": 0.97}, "notes_on_the_results": {"caution": ["At the charge 0, r²SCAN+rVV10 has another shape or spin than HSE06, and rev-vdW-DF2 starts from that."]}}, {"transition": "(-1/-2)", "from_the_vacuum_eV": {"HSE06": -3.06, "screened hybrid": -3.05, "r²SCAN+rVV10": -3.06, "rev-vdW-DF2": -3.37, "r²SCAN+rVV10 with spin–orbit coupling": -3.06}, "above_the_valence_band_eV": {"HSE06": 2.67, "screened hybrid": 3.04, "r²SCAN+rVV10": 2.48, "rev-vdW-DF2": 2.13, "r²SCAN+rVV10 with spin–orbit coupling": 2.35}, "below_the_conduction_band_eV": {"HSE06": -0.49, "screened hybrid": -0.2, "r²SCAN+rVV10": -0.63, "rev-vdW-DF2": -0.68, "r²SCAN+rVV10 with spin–orbit coupling": -0.64}}], "agreement_of_the_methods": "HSE06, r²SCAN+rVV10 and rev-vdW-DF2 agree on the sign of the formation energy from the elements, and span 0.47 eV, or 11% of the largest. HSE06, screened hybrid, r²SCAN+rVV10 and rev-vdW-DF2 disagree on its charge at mid-gap, though a level lies close to there. From the vacuum, the 4 functionals' (+1/0) levels span 0.13 eV, or 6% of HSE06's gap. From the vacuum, the 4 functionals' (0/-1) levels span 0.26 eV, or 12% of HSE06's gap. From the vacuum, the 4 functionals' (-1/-2) levels span 0.32 eV, or 15% of HSE06's gap.", "states": [{"charge": 1, "method": "HSE06", "net_spin_μB": 1, "structure": "One C lies 1.59 Å inwards and 0.54 Å sideways from a site of Te, with 4 Ga at 1.94, 2.05 and 2.10 (×2) Å. Around a taken site of Te, Ga–Ga has closed from 4.09 to 3.36 Å, Ga–Ga has closed from 4.09 to 3.44 Å and Ga–Ga has closed from 4.09 to 3.52 Å. Of the host's atoms, these have drawn apart: Ga–Ga from 2.45 to 2.94 Å. The sheet bends by 0.4 Å across the cell.", "largest_moments_μB": ["Te 0.18", "Te 0.11", "Ga 0.10", "Ga 0.09", "Te 0.06", "Te 0.06"], "Bader_charges_e": ["C -1.47"], "one_electron_levels_in_the_gap_eV": {"HSE06": ["2.02: up, empty, 48% on Ga, 47% on Te, 5% on C", "0.00: down, filled, 63% on Te, 36% on Ga", "0.33: down, empty, 58% on Te, 38% on Ga", "2.04: down, empty, 48% on Te, 47% on Ga, 5% on C"]}, "charge_correction_eV": 0.65, "nearest_atoms": ["C -0.24 0.13 0.78", "Ga -1.63 0.95 1.85", "Ga 1.63 0.99 0.76", "Ga 0.00 -1.95 0.71", "Ga -1.16 0.66 -1.03", "Ga 0.26 -2.56 -1.65", "Ga 2.32 0.98 -1.70", "Te 2.05 -3.39 2.08", "Te 3.96 -0.09 1.92", "Te -1.65 -3.49 2.26", "Te 0.33 -0.20 -3.02", "Te 2.18 3.20 2.23", "Te -3.85 -0.22 2.59", "Te -1.76 3.44 2.64"], "next_states_found": [{"higher_by_eV": {"HSE06": 0.2}, "net_spin_μB": 1, "structure": "One C lies 0.87 Å inwards from a site of Te, with 3 Ga at 1.97 Å. Around a taken site of Te, Ga–Ga has closed from 4.09 to 3.35 Å, Ga–Ga has closed from 4.09 to 3.36 Å and Ga–Ga has closed from 4.09 to 3.38 Å."}]}, {"charge": 0, "method": "HSE06", "net_spin_μB": 0, "structure": "One C lies 1.54 Å inwards and 0.51 Å sideways from a site of Te, with 4 Ga at 1.93, 2.08 (×2) and 2.10 Å. Around a taken site of Te, Ga–Ga has closed from 4.09 to 3.35 Å and Ga–Ga has closed from 4.09 to 3.50 Å (×2). Of the host's atoms, these have drawn apart: Ga–Ga from 2.45 to 2.92 Å. The sheet bends by 0.4 Å across the cell.", "Bader_charges_e": ["C -1.47"], "one_electron_levels_in_the_gap_eV": {"HSE06": ["0.05 (×2): filled, 62% on Te, 36% on Ga", "2.11: empty, 51% on Te, 46% on Ga"], "r²SCAN+rVV10 with spin–orbit coupling": ["0.63 (×2): empty"]}, "nearest_atoms": ["C 0.22 0.13 0.81", "Ga 1.63 0.94 1.85", "Ga -0.01 -1.94 0.71", "Ga -1.68 0.96 0.71", "Ga 1.13 0.65 -1.02", "Ga -0.26 -2.52 -1.66", "Ga -2.32 1.03 -1.66", "Te -2.05 -3.38 2.09", "Te -3.95 -0.08 2.09", "Te -2.19 3.19 2.26", "Te 1.66 -3.49 2.26", "Te -0.32 -0.19 -3.03", "Te 1.74 3.45 2.60", "Te 3.86 -0.21 2.60"], "next_states_found": [{"higher_by_eV": {"HSE06": 0.14}, "net_spin_μB": 0, "structure": "One C lies 0.86 Å inwards from a site of Te, with 3 Ga at 1.98 Å. Around a taken site of Te, Ga–Ga has closed from 4.09 to 3.37 Å (×3)."}, {"higher_by_eV": {"HSE06": 0.63}, "net_spin_μB": 2, "structure": "One C lies 0.81 Å inwards from a site of Te, with 3 Ga at 1.98 Å. Around a taken site of Te, Ga–Ga has closed from 4.09 to 3.34 Å (×2) and Ga–Ga has closed from 4.09 to 3.37 Å."}]}, {"charge": -1, "method": "HSE06", "net_spin_μB": 1, "structure": "One C lies 0.78 Å inwards from a site of Te, with 3 Ga at 1.98 Å. Around a taken site of Te, Ga–Ga has closed from 4.09 to 3.34 Å (×3).", "largest_moments_μB": ["C 0.62"], "Bader_charges_e": ["C -1.24"], "one_electron_levels_in_the_gap_eV": {"HSE06": ["0.06 (×2): up, filled, 61% on Te, 38% on Ga", "0.49: up, filled, 47% on Te, 32% on Ga, 21% on C", "0.08 (×2): down, filled, 59% on Te, 39% on Ga", "2.13: down, empty, 38% on C, 35% on Ga, 28% on Te"], "r²SCAN+rVV10 with spin–orbit coupling": ["0.02 (×5): filled", "0.44: filled", "1.65: empty"]}, "charge_correction_eV": 0.66, "nearest_atoms": ["C 0.00 0.00 1.63", "Ga -1.67 0.96 1.18", "Ga 1.67 0.96 1.18", "Ga 0.00 -1.93 1.19", "Ga -1.98 1.14 -1.28", "Ga 0.00 -2.28 -1.27", "Ga 1.98 1.14 -1.28", "Te 3.94 0.00 2.39", "Te -3.94 0.00 2.39", "Te -1.98 3.41 2.39", "Te 1.97 -3.42 2.39", "Te 1.98 3.41 2.39", "Te -1.97 -3.42 2.39"]}, {"charge": -2, "method": "HSE06", "net_spin_μB": 0, "structure": "One C lies 0.57 Å inwards from a site of Te, with 3 Ga at 1.93 Å. Around a taken site of Te, Ga–Ga has closed from 4.09 to 3.16 Å (×3).", "Bader_charges_e": ["C -1.44"], "one_electron_levels_in_the_gap_eV": {"HSE06": ["0.17 (×2): filled, 59% on Te, 39% on Ga", "1.30: filled, 40% on C, 31% on Ga, 30% on Te"], "r²SCAN+rVV10 with spin–orbit coupling": ["0.11 (×6): filled", "1.20 (×2): filled"]}, "charge_correction_eV": 2.67, "nearest_atoms": ["C 0.00 0.00 1.89", "Ga 0.00 -1.82 1.26", "Ga -1.58 0.91 1.26", "Ga 1.58 0.91 1.25", "Ga -1.99 1.15 -1.19", "Ga 0.00 -2.31 -1.19", "Ga 1.99 1.15 -1.19", "Te 3.96 0.00 2.42", "Te -3.96 -0.01 2.42", "Te 1.98 -3.43 2.42", "Te -1.98 3.43 2.43", "Te 1.98 3.43 2.42", "Te -1.98 -3.43 2.43"]}], "lowest_neutral_shapes_of_the_search": [{"method": "r²SCAN+rVV10, roughly, in the small cell", "above_the_lowest_eV": 0.0, "net_spin_μB": 0, "structure": "One C lies 0.80 Å inwards from a site of Te, with 3 Ga at 1.97 Å. Around a taken site of Te, Ga–Ga has closed from 4.06 to 3.35 Å (×2) and Ga–Ga has closed from 4.06 to 3.36 Å."}, {"method": "r²SCAN+rVV10, roughly, in the small cell", "above_the_lowest_eV": 0.09, "net_spin_μB": 0, "structure": "One C lies 1.48 Å inwards and 0.55 Å sideways from a site of Te, with 4 Ga at 1.94, 2.08, 2.10 and 2.12 Å. Around a taken site of Te, Ga–Ga has closed from 4.06 to 3.36 Å, Ga–Ga has closed from 4.06 to 3.54 Å and Ga–Ga has closed from 4.06 to 3.56 Å. Of the host's atoms, these have drawn apart: Ga–Ga from 2.43 to 2.88 Å. The sheet bends by 0.1 Å across the cell."}], "run_times": ["r²SCAN+rVV10 single point in our DFT code (36 atoms): 15 s on 4 vCPUs (AMD EPYC).", "r²SCAN+rVV10 rough relaxations of the search, up to eight in turn, in our DFT code, 18 runs (36 atoms): 53 to 1,106 s each on 4 vCPUs (AMD EPYC, Intel Xeon).", "relaxations with a learned potential, and not DFT (36 atoms): 7 s on one shared H100.", "relaxations with the learned potential PET-MAD, and not DFT (36 atoms): 63 s on 16 vCPUs (Intel Xeon).", "r²SCAN+rVV10 single point in our DFT code, 7 runs (144 atoms): 76 to 1,765 s each on 16 vCPUs (AMD EPYC, Intel Xeon).", "r²SCAN+rVV10 relaxation in our DFT code, 8 runs (144 atoms): 118 to 755 s each on 16 vCPUs (AMD EPYC, Intel Xeon, Intel Xeon 6975P-C, Intel Xeon Platinum 8488C).", "r²SCAN+rVV10 relaxation in our DFT code, in which at least one calculation stopped for want of memory, 3 runs (144 atoms): 349 to 449 s each on 16 vCPUs (AMD EPYC, Intel Xeon, Intel Xeon 6975P-C).", "r²SCAN+rVV10 relaxation in our DFT code, 2 runs (144 atoms): 147 to 222 s each on 60 vCPUs (AMD EPYC).", "HSE06 single point in our DFT code (144 atoms): 19 s on one H200.", "HSE06 relaxation in our DFT code, 13 runs (144 atoms): 17 to 65 s each on one H100.", "HSE06 relaxation in our DFT code, 5 runs (144 atoms): 413 to 1,692 s each on 16 vCPUs (AMD EPYC, AMD EPYC 9755, Intel Xeon, Intel Xeon 6975P-C).", "HSE06 search for a lower electronic state in our DFT code, 6 runs (144 atoms): 52 to 71 s each on one H100.", "r²SCAN+rVV10 search for a lower electronic state in our DFT code, in which at least one calculation stopped for want of memory, 5 runs (144 atoms): 194 to 2,896 s each on 16 vCPUs (AMD EPYC, Intel Xeon).", "r²SCAN+rVV10 search for a lower electronic state in our DFT code, 5 runs (144 atoms): 18 to 47 s each on one H100.", "screened hybrid single point in our DFT code (144 atoms): 62 s on one H200.", "screened hybrid single point with a search for a lower electronic state in our DFT code, 5 runs (144 atoms): 75 to 205 s each on one H100.", "rev-vdW-DF2 single point in our DFT code (144 atoms): 58 s on 16 vCPUs (AMD EPYC).", "rev-vdW-DF2 relaxation with a search for a lower electronic state in our DFT code, 5 runs (144 atoms): 159 to 452 s each on 16 vCPUs (AMD EPYC, Intel Xeon).", "r²SCAN+rVV10 spin–orbit single point in our DFT code (144 atoms): 23 s on one H200.", "r²SCAN+rVV10 spin–orbit single point with a search for a lower electronic state in our DFT code, 5 runs (144 atoms): 18 to 107 s each on one H100.", "r²SCAN+rVV10 relaxation in our DFT code (144 atoms): 21 s on one H100.", "r²SCAN+rVV10 search for a lower electronic state in our DFT code, 3 runs (144 atoms): 929 to 4,818 s each on 16 vCPUs (Intel Xeon)."]}